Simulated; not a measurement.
{"formula": "LiV3O8", "space_group": "P2_1/m", "property": "relaxed structure and ground state", "method": {"name": "RPBE", "program": "dft", "in_general": "The crystal is relaxed with density functional theory in a plane-wave PAW code, using RPBE, a GGA functional, with spin. DFT starts from a learned potential's guess (PET-MAD or PET-OMat) where that lies near the starting structure, and from the starting structure too where the guess goes far. A few collinear magnetic orders are tried wherever a moment survives, and the relaxation keeps the starting symmetry unless such an order lowers it. All this is at 0 K, for perfectly ordered crystals, without zero-point energy, spin–orbit coupling, a Hubbard U or long-range dispersion forces."}, "structure": {"cell": {"a": 7.219, "b": 3.592, "c": 12.054, "beta": 104.8}, "sites": [["Li", "2e", 0.1821, 0.25, 0.1841], ["V", "2e", 0.687, 0.25, 0.037], ["V", "2e", 0.7289, 0.25, 0.3116], ["V", "2e", 0.8834, 0.25, 0.584], ["O", "2e", 0.0443, 0.25, 0.4255], ["O", "2e", 0.1873, 0.25, 0.6737], ["O", "2e", 0.3995, 0.25, 0.9617], ["O", "2e", 0.5097, 0.25, 0.2375], ["O", "2e", 0.6907, 0.25, 0.4601], ["O", "2e", 0.7916, 0.25, 0.6937], ["O", "2e", 0.809, 0.25, 0.9401], ["O", "2e", 0.8483, 0.25, 0.1708]], "relaxed_in": "RPBE", "starting_structure": "a calculated one from the Materials Project", "before_relaxation": {"space_group": "P2_1/m", "cell": {"a": 6.658, "b": 3.557, "c": 11.718, "beta": 104.44}, "sites": [["Li", "2e", 0.1839, 0.25, 0.1822], ["V", "2e", 0.6966, 0.25, 0.0385], ["V", "2e", 0.7292, 0.25, 0.307], ["V", "2e", 0.8699, 0.25, 0.5809], ["O", "2e", 0.0508, 0.25, 0.4286], ["O", "2e", 0.1827, 0.25, 0.6751], ["O", "2e", 0.3929, 0.25, 0.9582], ["O", "2e", 0.5001, 0.25, 0.2186], ["O", "2e", 0.6666, 0.25, 0.4515], ["O", "2e", 0.764, 0.25, 0.691], ["O", "2e", 0.8253, 0.25, 0.9375], ["O", "2e", 0.8752, 0.25, 0.1745]]}}, "values": {"volume_Å3_per_atom": 12.59, "density_g_per_cm3": 3.16, "formation_energy_eV_per_atom": -2.187, "band_gap_eV": 1.54, "least_direct_gap_eV": 1.84, "magnetic_order": "none"}, "notes_on_the_results": {"notes": ["Relaxed LiV₃O₈: space group P2_1/m, 24 atoms in the primitive cell, 12.59 Å³ per atom, 3.16 g/cm³", "Neighbours: Li has 6 O at 2.29 to 2.37 Å [LiO₆ octahedron, angles 78 to 103°]. V1 has 5 O at 1.63 to 2.04 Å [distorted VO₅ square pyramid]. V2 has 6 O (1 at 1.61 and 5 at 1.88 to 2.34 Å) [VO₆ octahedron, uneven bonds, angles 73 to 107°]. V3 has 6 O (4 at 1.62 to 1.88, 1 at 2.18 and 1 at 2.48 Å) [VO₆ octahedron, uneven bonds, angles 76 to 107°]. O1 has 4 V (2 at 1.88, 1 at 2.34 and 1 at 2.48 Å, the nearest two 145° apart). O2 has 3 V (2 at 1.89 and 1 at 2.18 Å, the nearest two 144° apart). O3 has 3 V (2 at 1.90 and 1 at 2.04 Å). O4 has 1 V at 1.61 Å and 1 Li at 2.29 Å. O5 has 2 V at 1.76 and 1.88 Å (122° apart). O6 and O7 have 1 V at 1.62 to 1.63 Å and 2 Li at 2.30 to 2.35 Å. O8 has 2 V at 1.73 and 2.09 Å (116° apart) and 1 Li at 2.37 Å. The shortest V–V distance is 3.18 Å, Li–V 3.46 Å and Li–Li 3.59 Å.", "Formation energy: −2.187 eV per atom, from bcc Li (space group Im-3m), bcc V (space group Im-3m) and O₂ molecules.", "Magnetism: no moments survive from a start with parallel spins.", "Band gap (RPBE): 1.54 eV, indirect, from a point near k = (0.5, 0.44, −0.5) to the zone-boundary point k = (0.5, 0, 0). The least direct gap is 1.84 eV, at the zone-boundary point k = (0.5, 0, 0). Here k is in the reciprocal axes of the conventional cell."]}, "run_times": {"this_calculation": ["The learned potential PET-OMat, first guess at the structure, which DFT may not use (24 atoms): 15 s on 4 vCPUs (AMD EPYC).", "RPBE single point (24 atoms, 40 k-points, spin-polarised): 19 s on 4 vCPUs (AMD EPYC).", "RPBE single point (24 atoms, 140 k-points): 10 s on 16 vCPUs (Intel Xeon).", "RPBE relaxation, 2 runs (24 atoms, 40 k-points): 13 s (16 steps) and 17 s (2 steps) on 16 vCPUs.", "RPBE single point with band energies, 2 runs (24 atoms, 40 k-points): 15 s (bands at 46 k-points) and 27 s (bands at 93 k-points) on 16 vCPUs (Intel Xeon).", "Together these used 24 vCPU-minutes."]}}